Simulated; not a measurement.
{"formula": "Ca3Zn9In2", "space_group": "Immm", "property": "Bader charges", "method": {"name": "r²SCAN, with Bader's analysis of the density", "program": "our DFT code", "known_error": "In our tests on over 100 crystals, our DFT code's and VASP's mean charges of an element differed by 0.01 e in the median, and by about 0.3 e at most, in perchlorates, where our DFT code's match a calculation with all the electrons."}, "notes": ["Sites are numbered by element in the order of the structure's list, and are given only where an element's atoms differ by 0.05 e or more.", "A Bader charge is not an oxidation state: in a salt it's usually smaller, and in an alloy it also counts how the atoms share the space.", "Our own script averages the atoms' charges, and gives any maximum of the density on a bond between two like atoms of a non-metal or metalloid to those atoms.", "Electrons between the atoms, as in an electride, count as an atom's unless the density has a maximum there."], "values": {"mean_charges_e": {"Ca": 1.37, "Zn": -0.4, "In": -0.23}, "charges_of_unlike_sites_e": {"Ca1": 1.41, "Ca2": 1.35, "Zn1": -0.31, "Zn2": -0.38, "Zn3": -0.45}, "mean_basin_volumes_Å3": {"Ca": 14.2, "Zn": 20.1, "In": 24.4}}, "structure": {"cell": {"a": 4.408, "b": 9.305, "c": 13.283}, "sites": [["Ca", "2a", 0, 0, 0], ["Ca", "4i", 0, 0, 0.2964], ["Zn", "2d", 0.5, 0, 0.5], ["Zn", "8l", 0, 0.2777, 0.1423], ["Zn", "8l", 0, 0.3638, 0.3312], ["In", "4h", 0, 0.1991, 0.5]], "relaxed_in": "r²SCAN", "starting_structure": "a calculated one from the Alexandria database"}, "ground_state": {"method": "r²SCAN", "program": "our DFT code", "energy_above_hull_meV_per_atom": 56, "magnetic_order": "none"}, "run_times": {"this_property": ["Our DFT code, r²SCAN single point with Bader charges (14 atoms, 324 k-points): 20 s on 16 vCPUs (AMD EPYC)."]}}